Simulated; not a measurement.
{"formula": "CaInMoF6", "space_group": "P-31c", "property": "electronic permittivity and Born charges", "method": {"name": "HSE06 perturbation theory, with the ions held, on the structure from r²SCAN+U (U = 2.7 eV on Mo), in its magnetic order", "program": "dft", "known_error": "In our tests of HSE06 on 15 magnetic insulators, beside four in which it gave no value or didn't finish, the electronic permittivity was typically 6% from the measured one, and no crystal's mean error was much over 10%, except in two compounds of Eu, whose values were 20 and 51% too high, but no tested crystal had a moment on a 4d or 5d metal."}, "notes": ["The indices and the reflectance, at normal incidence, hold well below the gap and above the vibrations, and the polarisability is by Clausius and Mossotti's relation. A single permittivity is a mean over directions, and the single index and the reflectance follow from the mean electronic permittivity. The principal indices are listed lowest first, and the birefringence is their spread.", "Tensors have x along a and y in the plane of a and b, and a Born tensor is that of the atom at its site's listed position, with a row for each direction of the field.", "The structure's stability wasn't tested in HSE06.", "The remaining notes are on the crystal's structure and ground state.", "The gap in r²SCAN+U may be too narrow, but a U on Mo or W can also open a gap in a crystal that is really a metal.", "r²SCAN+U can choose the wrong magnetic order, or give one to a crystal that really has none."], "caution": "The crystal's structure or ground state is in some doubt; see the notes after the results.", "values": {"electronic_permittivity": 2.45, "refractive_index": 1.57, "principal_refractive_indices": [1.553, 1.573, 1.573], "birefringence": 0.02, "reflectance_below_the_gap": 0.049, "electronic_polarisability_Å3_per_formula_unit": 13.0, "electronic_permittivity_tensor": [[2.48, 0, 0], [0, 2.48, 0], [0, 0, 2.41]], "born_charges_e": [{"site": "Ca", "mean": 2.4, "tensor": [[2.66, 0, 0], [0, 2.66, 0], [0, 0, 1.88]]}, {"site": "In", "mean": 1.72, "tensor": [[1.61, -0.08, 0], [0.08, 1.61, 0], [0, 0, 1.94]]}, {"site": "Mo", "mean": 3.22, "tensor": [[3.41, 0, 0], [0, 3.41, 0], [0, 0, 2.84]]}, {"site": "F", "mean": -1.22, "tensor": [[-1.11, -0.23, 0.02], [-0.24, -1.45, -0.66], [-0.01, -0.68, -1.11]]}]}, "structure": {"cell": {"a": 5.905, "c": 11.023}, "sites": [["Ca", "2c", "1/3", "2/3", 0.25], ["In", "2b", 0, 0, 0], ["Mo", "2d", "2/3", "1/3", 0.25], ["F", "12i", 0.0244, 0.3808, 0.6505]], "relaxed_in": "r²SCAN+U (U = 2.7 eV on Mo)", "starting_structure": "a calculated one from the Alexandria database"}, "ground_state": {"method": "r²SCAN+U", "program": "dft", "energy_above_hull_meV_per_atom": 93, "magnetic_order": "ferromagnetic", "kind_of_order_is_decided_in_this_method": false}, "notes_on_the_results": {"notes": ["The remaining notes are on the crystal's structure and ground state.", "The lowest calculated mixture of competing phases rests on the fitted energy of Mo, with which that metal's compounds are usually off by 0.1 eV for each of its atoms, and seldom by over 0.3. Alloys and other metal-rich compounds of Mo are left out in r²SCAN+U, and one of them might lower the mixture.", "The magnetic order is undecided, since the lowest states are too close to rank with confidence.", "The gap depends on the order: in r²SCAN+U and on the same k-points, another state, with opposed spins and no net moment, has a gap that is 0.25 eV wider."]}, "run_times": {"this_property": ["HSE06 single point (18 atoms, 12 k-points, spin-polarised): 34 s on 16 vCPUs (Intel Xeon).", "HSE06 DFPT permittivity and Born charges with their ground state (18 atoms, 12 k-points, further k-points of its own for the field's response, spin-polarised): 4.0 min on 32 vCPUs (Intel Xeon).", "Together these used 2.3 vCPU-hours."]}}